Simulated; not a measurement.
{"formula": "YSi", "space_group": "Cmcm", "property": "core-level binding energy in X-ray photoemission", "of": {"line": "Y 3d5/2"}, "method": {"name": "HSE06 without the valence electrons' spin–orbit coupling, with a core electron lifted to the Fermi level on one atom in a supercell of 48 atoms, and the valence electrons relaxed (ΔSCF)", "program": "dft", "known_error": "In our tests without moments, this calculation in HSE06 put 15 measured lines of elements past Ti too low by 0.4 to 2.8 eV, so only differences between one element's crystals should be set against measurements."}, "notes": ["The energies are the calculation's own, with no measured line to set their scale. In the supercell, the DFT code's search for a lower state of the electrons was off. Satellites, vibrations and surfaces are left out."], "values": {"binding_energy_from_the_fermi_level_eV": 154.69, "counted_from": "the Fermi level"}, "structure": {"cell": {"a": 4.287, "b": 10.561, "c": 3.84}, "sites": [["Y", "4c", 0, 0.1404, 0.25], ["Si", "4c", 0, 0.4244, 0.25]], "relaxed_in": "r²SCAN", "starting_structure": "a calculated one from the Materials Project"}, "ground_state": {"method": "r²SCAN", "program": "dft", "energy_above_hull_meV_per_atom": 0, "magnetic_order": "none"}, "notes_on_the_results": {"notes": ["The same calculation in plain r²SCAN gives 156.04 eV. Part of that difference is the core's own, and alike in all of the element's crystals."]}, "run_times": {"this_property": ["HSE06 single point (4 atoms, 324 k-points): 43 s on 16 vCPUs (AMD EPYC).", "HSE06 ΔSCF core-level binding energy from a ground state and a spin-polarised core-hole run (48 atoms, 3×3×3 k-mesh): 16 min on 32 vCPUs (AMD EPYC).", "r²SCAN single point (4 atoms, 324 k-points): 6 s on 4 vCPUs (AMD EPYC).", "r²SCAN ΔSCF core-level binding energy from a ground state and a spin-polarised core-hole run (48 atoms, 3×3×3 k-mesh): 2.0 min on 16 vCPUs (AMD EPYC).", "Together these used 9.0 vCPU-hours."]}}